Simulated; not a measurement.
{"formula": "Li5ScSn6", "space_group": "P2/m", "property": "electric field gradients and quadrupole couplings", "method": {"name": "r²SCAN", "program": "dft", "known_error": "In our tests on 74 crystals, 83 quadrupole couplings of various elements lay typically 10% from the measured ones, and within 25% four times in five, though small ones can be far off."}, "notes": ["The gradients are for atoms at rest. Vzz is the tensor's principal value of largest size. A coupling is the size of eQVzz/h, for the isotope's tabulated quadrupole moment Q (Stone, IAEA, INDC(NDS)-0833, 2021). A site's number counts its element's sites in the structure's order.", "Spin–orbit coupling is left out, which can move the gradients at and beside Sn. In our tests it moved some heavy elements' by next to nothing, and Bi's in Bi₂Se₃ by over half."], "caution": "Some of these results are doubtful; see the notes after them.", "structure": {"cell": {"a": 5.122, "b": 6.555, "c": 7.788, "beta": 107.36}, "sites": [["Li", "1a", 0, 0, 0], ["Li", "2m", 0.2394, 0, 0.6646], ["Li", "2n", 0.256, 0.5, 0.6722], ["Sc", "1b", 0, 0.5, 0], ["Sn", "2j", 0.5, 0.2363, 0], ["Sn", "4o", 0.2455, 0.2436, 0.3414]], "relaxed_in": "r²SCAN", "starting_structure": "a calculated one from the Alexandria database"}, "values": {"sites": {"Li1": {"Vzz_1e21_V_per_m2": 0.05, "asymmetry": 0.68, "isotope": "7Li", "quadrupole_coupling_size_MHz": 0.046, "highest_NQR_line_MHz": 0.024}, "Li2": {"Vzz_1e21_V_per_m2": -0.02}, "Li3": {"Vzz_1e21_V_per_m2": 0.01}, "Sc": {"Vzz_1e21_V_per_m2": -0.3, "asymmetry": 0.34, "Vzz_axis": "along b (towards a neighbouring Li)", "isotope": "45Sc", "quadrupole_coupling_size_MHz": 1.58, "highest_NQR_line_MHz": 0.335}, "Sn1": {"Vzz_1e21_V_per_m2": -17.2, "asymmetry": 0.58}, "Sn2": {"Vzz_1e21_V_per_m2": -5.87, "asymmetry": 0.99}}}, "ground_state": {"method": "r²SCAN", "program": "dft", "energy_above_hull_meV_per_atom": 15, "magnetic_order": "none"}, "notes_on_the_results": {"notes": ["At Sc, a coarser mesh of k-points changes the gradient by 22%.", "At Li1, Li2, Li3, Sn1 and Sn2, a coarser mesh of k-points may change the gradient by up to a quarter, or by 0.04 × 10²¹ V/m² where it is small.", "At Li2 the asymmetry comes out as 0.88, and 7Li's coupling and highest NQR line as 0.018 and 0.01 MHz. Only Vzz is given as a value, and it shows only that the gradient is near zero, since in a metal so small a one may be mostly the k-mesh's noise.", "At Li3 the asymmetry comes out as 0.15, and 7Li's coupling and highest NQR line as 0.012 and 0.006 MHz. Only Vzz is given as a value, and it shows only that the gradient is near zero, since in a metal so small a one may be mostly the k-mesh's noise.", "Where the asymmetry is near 1, Vzz's sign and axis say little."]}, "run_times": {"this_property": ["r²SCAN single point with electric field gradients, 2 runs (12 atoms): 11 s (350 k-points) and 22 s (756 k-points) on 16 vCPUs (Intel Xeon)."]}}